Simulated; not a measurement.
{"formula": "KCrF6", "space_group": "R-3", "property": "relaxed structure and formation energy", "method": {"name": "r²SCAN+U (U = 1 eV on Cr)", "program": "dft", "known_error": "On oxides and halides with a U in our tests, it missed measured formation enthalpies by 0.03 eV per atom and volumes by 1% on average. Its competing phases and elements may have used any of our builds. Put on one zero, their energies agreed within 0.13 meV per atom in nine of ten, but about one magnetic run in fifty ended in another state."}, "notes": ["A learned potential took the relaxation's first steps, and DFT finished it. No distortion of lower symmetry was looked for, except any that an order of spins or orbitals brings, so the crystal may be unstable against one.", "The energies of the metals with a U, and of O₂, F₂ and Cl₂, each have a shift that is fitted to measured formation enthalpies.", "In our tests on fluorides of Cr and Co, the method favoured the metal's higher valence by about 0.2 eV per metal atom, which bears on the energy above the hull.", "The formation energy is relative to bcc K, Cr's fitted energy and F₂'s fitted energy.", "Our list of phases has no other structure of this formula, so none was compared.", "In our tests on five chlorides and bromides, the gap in r²SCAN with a U was up to 1.5 eV too narrow. We have tested no fluoride, whose gap may be several eV too narrow.", "r²SCAN+U can choose the wrong magnetic order, or give one to a crystal that really has none."], "caution": "Some of these results are doubtful; see the notes after them.", "structure": {"cell": {"a": 7.3, "c": 7.15}, "sites": [["K", "3a", 0, 0, 0], ["Cr", "3b", 0, 0, 0.5], ["F", "18f", 0.0704, 0.2232, 0.6431]], "relaxed_in": "r²SCAN+U (U = 1 eV on Cr)", "before_relaxation": {"source": "a calculated one from the Materials Project", "space_group": "R-3", "cell": {"a": 7.299, "c": 7.104}, "sites": [["K", "3a", 0, 0, 0], ["Cr", "3b", 0, 0, 0.5], ["F", "18f", 0.0913, 0.2274, 0.6444]]}}, "values": {"formation_energy_eV_per_atom": -2.611, "energy_above_hull_meV_per_atom": 0, "band_gap_eV": 0.83, "gap_is_direct": true, "least_direct_gap_eV": 0.83, "density_g_per_cm3": 3.1, "volume_Å3_per_atom": 13.75, "magnetic_order": "ferromagnetic", "kind_of_order_is_decided_in_this_method": false, "net_moment_μB_per_formula_unit": 1.0, "dimensions_of_bonding": 3, "is_polar": false, "nearest_neighbours_Å": {"Cr–F": 1.77, "K–F": 2.82}, "neighbours": {"K": "12 F (6 at 2.82 and 6 at 2.93 Å) [distorted KF₁₂ cuboctahedron]", "Cr": "6 F at 1.77 Å [CrF₆ octahedron]", "F": "1 Cr at 1.77 Å and 2 K at 2.82 and 2.93 Å"}, "shortest_distances_of_other_pairs_Å": {"K–Cr": 3.58}, "lowest_mixture_of_other_formulas": [{"formula": "KCr2F12", "space_group": "P-1", "share_of_atoms": 0.625, "formation_energy_eV_per_atom": -2.322, "structure_is_by_analogy": true}, {"formula": "K2CrF6", "space_group": "P-3m1", "share_of_atoms": 0.375, "formation_energy_eV_per_atom": -2.98, "structure_is_from": "OQMD"}], "energy_above_that_mixture_meV_per_atom": -43}, "notes_on_the_results": {"notes": ["The hull is built from a list of measured and predicted phases of these elements, in the same method. Most of those were relaxed by a learned potential and then loosely by DFT, which in a few left the potential's cell as it was. Where a further search of such a phase's structure and magnetic order ended lower and lowers the hull, that result counts.", "The lowest orders that were compared lie within 1 meV per magnetic atom of each other, so in this method the crystal would order only below about 10 K, if at all, unless other pairs of spins couple more strongly.", "The magnetic order is undecided, since the lowest states are too close to rank with confidence.", "Occupations of the d shells' natural orbitals, out of 1 for each spin, with U = 1 eV on Cr: Cr, majority 0.96, 0.41 × 2, 0.34 × 2 and minority 0.36 × 2, 0.28 × 2, 0.21.", "The electrons with a U may settle in several states, and this is the lowest that a search found in this cell.", "The band gap is direct, at Γ. Both edges of the gap belong to the majority spin. The valence bands are as high at a point near k = (0, 0, 0.24), to within 0.01 eV. Here k is in the reciprocal axes of the conventional cell."]}, "run_times": {"relaxation_and_ground_state": ["r²SCAN+U single point, 10 runs: from 4 s (8 atoms, 160 k-points, light settings) to 17 s (8 atoms, 432 k-points, spin-polarised) on 4 vCPUs (AMD EPYC), summing to 79 s.", "r²SCAN+U single point, 5 runs (spin-polarised): from 8 s (16 atoms, 80 k-points, light settings) to 21 s (16 atoms, 216 k-points) on 16 vCPUs (AMD EPYC), summing to 64 s.", "r²SCAN+U search for the lowest filling of the orbitals, 2 runs (8 atoms, 3×3×3 k-mesh, spin-polarised, light settings): 3 to 27 s each on 4 vCPUs (AMD EPYC).", "r²SCAN+U relaxation (8 atoms, 160 k-points, spin-polarised, 8 steps): 9 s on 16 vCPUs (AMD EPYC).", "r²SCAN+U single point with band energies (8 atoms, 432 k-points, bands at 201 k-points, spin-polarised): 10 s on 16 vCPUs (AMD EPYC).", "r²SCAN+U single point with band energies (8 atoms, 432 k-points, bands at 10 k-points, spin-polarised): 11 s on 4 vCPUs (AMD EPYC).", "Together these used 30 vCPU-minutes."]}}